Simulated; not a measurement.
{"material": "amorphous Si₇₇P₂₃ oxide", "nominal_atomic_percent": {"O": 67.9, "P": 7.38, "Si": 24.72}, "how_its_cells_were_made": "The learned potential PET-MAD-S 1.6 cooled 6 melts of about 102 atoms (starting temperature 4200 to 4500 K) at 92 to 99 K/ps, with its pressure corrected to DFT's, to 45% of their starting temperature, and then to 300 K in a few ps. VASP, in r²SCAN+rVV10 without spin, then relaxed each glass's atoms and volume at 0 K. Springs kept the hot anions from pairing. So fast a quench leaves more disorder than a real glass has, and the composition may really crystallise or unmix.", "cell": "Number 1 of 6. One cell's values scatter about the glass's.", "atoms_in_the_cell": {"O": 70, "P": 8, "Si": 25}, "structure": {"method": "A learned potential's quench, last relaxed in r²SCAN+rVV10 by our DFT code.", "cubic_cell_side_angstrom": 11.342, "positions_angstrom": {"O": [[6.74, 10.27, 0.33], [0.11, 6.69, 7.62], [2.44, 10.14, 2.53], [10.77, 9.84, 5.99], [8.88, 7.07, 8.45], [8.05, 6.5, 3.33], [4.63, 5.07, 7.85], [8.82, 4.25, 1.7], [4.62, 5.75, 11.14], [0.47, 5.17, 5.18], [7.92, 1.96, 0.75], [2.77, 9.37, 6.7], [5.11, 4.98, 2.28], [4.26, 7.17, 6.24], [5.9, 10.66, 9.23], [9.96, 0.17, 7.7], [2.18, 5.27, 7.1], [2.68, 4.67, 9.59], [7.22, 9.94, 4.87], [10.76, 6.87, 10.24], [4.67, 8.97, 10.75], [9.35, 4.57, 4.23], [1.57, 6.42, 2.87], [7.83, 3.73, 8.27], [7.65, 8.86, 2.29], [2.64, 9.65, 9.2], [10.15, 0.38, 10.22], [7.66, 9.2, 7.3], [3.18, 2.89, 7.68], [1.03, 10.88, 7.71], [10.43, 6.8, 3.75], [9.25, 7.11, 1.02], [3.39, 0.21, 7.72], [6.65, 4.23, 0.24], [0.99, 1.05, 2.63], [5.3, 9.54, 6.49], [8.83, 6.51, 5.76], [3.93, 7.44, 8.77], [10.17, 4.81, 8.66], [0.48, 7.74, 1.15], [2.93, 1.53, 9.88], [11.11, 3.47, 2.62], [3.05, 0.78, 1.0], [7.23, 0.13, 2.53], [5.11, 9.79, 2.32], [3.34, 7.81, 1.89], [9.65, 0.12, 1.42], [0.74, 10.88, 0.53], [6.38, 6.96, 7.78], [9.03, 3.78, 10.54], [5.36, 1.7, 8.56], [2.32, 3.28, 3.0], [10.65, 9.23, 8.57], [9.0, 2.04, 3.15], [7.97, 0.91, 9.09], [3.8, 8.88, 4.32], [10.07, 9.29, 11.28], [3.74, 3.35, 0.22], [6.77, 3.82, 3.83], [9.97, 2.38, 8.75], [4.72, 2.52, 2.89], [6.67, 6.76, 1.12], [1.34, 7.35, 5.39], [4.2, 4.08, 4.44], [7.15, 8.46, 9.78], [2.37, 7.66, 10.97], [2.18, 5.47, 0.74], [3.16, 1.67, 4.84], [1.31, 2.62, 0.58], [6.77, 0.12, 6.88]], "P": [[9.15, 6.13, 4.39], [3.45, 2.73, 3.9], [9.1, 3.77, 8.99], [9.51, 0.91, 8.95], [2.45, 10.33, 7.85], [5.41, 3.91, 3.37], [10.88, 10.1, 7.41], [6.79, 10.0, 6.25]], "Si": [[3.74, 1.63, 8.49], [5.8, 5.46, 0.84], [4.04, 8.71, 5.85], [3.69, 9.13, 2.72], [6.12, 9.55, 10.39], [8.07, 3.54, 0.48], [6.65, 10.08, 1.95], [4.83, 6.65, 7.68], [10.33, 6.49, 8.74], [1.98, 7.03, 1.29], [9.53, 3.56, 2.99], [6.49, 0.55, 8.42], [7.96, 7.33, 1.93], [3.25, 4.86, 11.09], [1.8, 11.33, 1.7], [0.67, 6.47, 4.14], [8.44, 1.04, 2.01], [3.39, 8.34, 10.0], [7.55, 7.91, 8.31], [2.78, 2.07, 0.06], [10.5, 10.79, 0.24], [1.01, 6.11, 6.43], [10.52, 7.75, 0.23], [1.03, 2.61, 2.2], [3.15, 4.46, 8.06]]}}, "density": {"method": "The volume that VASP's r²SCAN+rVV10 gave after the learned potential's quench.", "known_error": "It was 4% from the measured density (root mean square) in 45 oxide glasses and dense films.", "g_per_cm3": 2.36}, "thermal_conductivity": {"method": "Calculated by the harmonic theory of Allen and Feldman, in r²SCAN+rVV10 without spin, by our plane-wave PAW DFT code. That relaxed the cell's atoms again at its volume, to 0.003 eV/Å, and found its force constants by perturbation theory, at 500 eV and Γ. They were interpolated to 4×4×4 wavevectors, with the long-ranged forces of the Born charges. A mode's diffusivity sums its couplings to the others by the heat flux, and we gave that sum's delta function a Gaussian's standard deviation of 1.5 meV, which is four spacings of the lower half of the modes. The modes have Bose–Einstein statistics, and the structure is frozen at every temperature. Anharmonicity, the long free paths of sound waves, any electrons' heat and a film's interfaces are left out.", "known_error": "It usually reads low, and it failed its check on films. For about 55 bulk oxide glasses at room temperature, it gave a median 0.8 of the measured value, and 0.65 to 1.1 for eight in ten. About a quarter of those were measured as diffusivities, which we multiplied by our own heat capacities. For 19 oxide and nitride films the median was 0.8 too, but that range was 0.5 to 1.6, and it predicted the changes between one laboratory's films no better than assuming none. In–Zn and In–Ga–Zn oxides read 0.45 to 0.75, and no oxide of Hf or Zr could be checked. Other temperatures are nearly unchecked, and the cold values can be much lower still, as Si₃N₄'s was at 100 K.", "at_300_k_w_per_m_k": 0.792, "along_x_y_and_z_at_300_k_w_per_m_k": [0.903, 0.8, 0.671], "by_temperature_w_per_m_k": {"100 K": 0.387, "150 K": 0.541, "200 K": 0.65, "250 K": 0.73, "300 K": 0.792, "400 K": 0.877, "500 K": 0.931, "600 K": 0.967}}, "dielectric_response": {"method": "Perturbation theory in r²SCAN+rVV10 by our DFT code, on a shifted 2×2×2 mesh, with the ions' part from the harmonic modes at Γ. One soft mode can dominate that part in a cell.", "known_error": "These weren't themselves checked against measurements. In 356 oxide cells both constants were a median 2% above those of a method in VASP, whose static constant erred by about 25% against measured oxides. That one was 1.6 to 1.8 times too high for five of nine films with much La or Zr, and only 0.4 to 0.6 of the four highest measured constants, those of Nb₂O₅, SrTa₂O₆, LaLuO₃ and a bismuth borate.", "electronic_dielectric_constant": 2.23, "static_dielectric_constant": 4.16, "mean_born_charges_e": {"O": -1.55, "P": 3.33, "Si": 3.29}}, "run_times": ["r²SCAN+rVV10 relaxation, perturbation theory with a field and Allen–Feldman sums in our DFT code (103 atoms): 505 s on 16 vCPUs (AMD EPYC)."]}